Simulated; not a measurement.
{"formula": "Tl2NpBr2Cl4", "space_group": "C2/m", "property": "magnetic ground state among collinear orders", "method": {"name": "r²SCAN+rVV10", "program": "dft", "known_error": "On compounds of Ce, Yb and the actinides in our tests, it told rightly whether a magnet has a net moment or is an antiferromagnet in 29 of 41, and gave moments to 30 of 43 that have no magnetic order."}, "notes": ["The moments are spins alone, and a site's is that within a sphere whose radius is about 0.4 of its atom's shortest bond.", "The values with spin–orbit coupling rest on a further run, with no atom moved and the spins started along c. All the others leave it out. A small change in an actinide's spin doesn't show that the coupling matters little.", "A partly filled 5f shell has several states in r²SCAN, and a calculation can end in one that is up to 0.1 eV per atom above the lowest, with another gap and another ranking of the magnetic orders.", "The moments on neptunium are the spins alone, without the orbital moment, which opposes the spin and is usually as large or larger. The real moments on neptunium, and their order, may be quite different, or they may vanish.", "The fillings of the 5f orbitals in these states weren't compared, so some of the difference between them may not be a coupling of the spins.", "r²SCAN puts the filled 5f levels of neptunium too high and the empty ones too low, so the real gap may be much wider than r²SCAN's, as it was by 1.5 to 2 eV in our tests of three dioxides.", "With spin–orbit coupling a gap in r²SCAN+rVV10 is usually too narrow, so it needn't be nearer the real one than the gap without."], "caution": "Some of these results are doubtful; see the notes after them.", "values": {"magnetic_order": "antiferromagnetic", "kind_of_order_is_decided_in_this_method": true, "net_moment_μB_per_formula_unit": 0.0, "site_moments_μB": {"Np": [2.87, -2.87]}, "with_spin_orbit": {"sizes_of_spin_moments_μB": {"Np": 2.72}}, "without_it_on_the_same_k_points": {"sizes_of_spin_moments_μB": {"Np": 2.87}}, "list_of_orders": [{"order": "the ground state's order (spins opposed in all of the Np–Np pairs at 7.12 Å, half at 7.31 Å, half at 7.40 Å and none at 7.42 Å)", "energy_meV_per_magnetic_atom": -179}, {"order": "spins opposed in none of the Np–Np pairs at 7.12 Å, none at 7.31 Å, all at 7.40 Å and all at 7.42 Å", "energy_meV_per_magnetic_atom": -179}, {"order": "spins opposed in none of the Np–Np pairs at 7.12 Å, all at 7.31 Å, none at 7.40 Å and all at 7.42 Å", "energy_meV_per_magnetic_atom": -179}, {"order": "parallel spins", "energy_meV_per_magnetic_atom": 0}]}, "structure": {"cell": {"a": 13.03, "b": 7.134, "c": 7.344, "beta": 125.58}, "sites": [["Tl", "4i", 0.2409, 0, 0.7703], ["Np", "2a", 0, 0, 0], ["Br", "4i", 0.2564, 0, 0.3332], ["Cl", "8j", 0.0378, 0.2527, 0.7907]], "relaxed_in": "r²SCAN+rVV10", "starting_structure": "a calculated one from the Alexandria database"}, "ground_state": {"method": "r²SCAN+rVV10", "program": "dft", "energy_above_hull_meV_per_atom": 5}, "notes_on_the_results": {"notes": ["By their coarse meshes of k-points, the list's energies can be several meV off.", "The crystal's relaxation moved far from the starting structure.", "Spins are opposed in all of the Np–Np pairs at 7.13 Å and in half at 7.31 Å. The spins form alternating (110) layers, 5.9 Å apart. With its spins parallel, the net moment is 3.00 μB per formula unit, which counts the spin outside the spheres too.", "This is the lowest state found from 11 collinear starts. The list's distances and energies, per Np, are from rougher runs with fewer k-points, on the structure relaxed from parallel spins. With the two compared states relaxed and with the full k-points, this state lies 182 meV per Np below parallel spins. The list leaves out further states, from +0.1 up."]}}